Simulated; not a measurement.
{"formula": "La2Cu4Zn5", "space_group": "Fmmm", "property": "relaxed structure and formation energy", "method": {"name": "r²SCAN", "program": "dft", "known_error": "On alloys and other crystals with few anions or none in our tests, it missed measured formation enthalpies by 0.05 eV per atom and volumes by 1.5% on average. Its competing phases and elements may have used any of our builds. Put on one zero, their energies agreed within 0.13 meV per atom in nine of ten, but about one magnetic run in fifty ended in another state."}, "notes": ["A learned potential took the relaxation's first steps, and DFT finished it. No distortion of lower symmetry was looked for, except any that an order of spins or orbitals brings, so the crystal may be unstable against one.", "The hull is built from a list of measured and predicted phases of these elements, in the same method. Most of those were relaxed by a learned potential and then loosely by DFT, which in a few left the potential's cell as it was.", "In our tests the cohesive energies of 22 transition metals missed by 0.4 eV per atom on average, and a compound carries its elements' errors in proportion.", "The states at the Fermi level are averaged over about 0.1 eV.", "A label such as Zn1 counts that element's sites, in the structure's order.", "The formation energy is relative to double hcp La, fcc Cu and hcp Zn.", "Our list of phases has no other structure of this formula, so none was compared."], "values": {"formation_energy_eV_per_atom": -0.276, "energy_above_hull_meV_per_atom": 26, "cohesive_energy_eV_per_atom": 3.08, "band_gap_eV": 0.0, "states_at_fermi_level_per_eV_per_atom": 0.43, "unenhanced_sommerfeld_coefficient_mJ_per_K2_per_mol_of_atoms": 1.01, "density_g_per_cm3": 7.38, "volume_Å3_per_atom": 17.58, "magnetic_order": "none", "dimensions_of_bonding": 3, "is_polar": false, "nearest_neighbours_Å": {"Cu–Zn": 2.49, "La–Cu": 3.02}, "neighbours": {"La": "6 Cu (4 at 3.02 and 2 at 3.15 Å) and 10 Zn (4 at 3.20, 4 at 3.41 and 2 at 3.43 Å)", "Cu": "5 Zn (2 at 2.49, 1 at 2.50 and 2 at 2.61 Å), 1 Cu at 2.81 Å and 3 La (2 at 3.02 and 1 at 3.15 Å)", "Zn1": "4 Cu at 2.50 Å, 4 Zn at 2.64 Å and 4 La at 3.43 Å [icosahedron]", "Zn2": "4 Cu at 2.61 Å, 4 Zn (2 at 2.64 and 2 at 2.67 Å) and 4 La at 3.41 Å [distorted icosahedron]", "Zn3": "4 Cu at 2.49 Å, 2 Zn at 2.67 Å and 4 La at 3.20 Å"}, "lowest_mixture_of_other_formulas": [{"formula": "LaCu2Zn3", "space_group": "P6/mmm", "share_of_atoms": 0.909, "formation_energy_eV_per_atom": -0.313, "structure_is_by_analogy": true}, {"formula": "LaCu2", "space_group": "P6/mmm", "share_of_atoms": 0.091, "formation_energy_eV_per_atom": -0.195, "structure_is_from": "the Materials Project"}], "energy_above_that_mixture_meV_per_atom": 26}, "structure": {"cell": {"a": 5.336, "b": 9.103, "c": 15.922}, "sites": [["La", "8i", 0, 0, 0.3643], ["Cu", "16m", 0, 0.1544, 0.1295], ["Zn", "4a", 0, 0, 0], ["Zn", "8e", 0.25, 0.25, 0], ["Zn", "8f", 0.25, 0.25, 0.25]], "relaxed_in": "r²SCAN", "before_relaxation": {"source": "a calculated one from the Alexandria database", "space_group": "Fmmm", "cell": {"a": 5.434, "b": 9.086, "c": 16.131}, "sites": [["La", "8i", 0, 0, 0.3652], ["Cu", "16m", 0, 0.1522, 0.1306], ["Zn", "4a", 0, 0, 0], ["Zn", "8e", 0.25, 0.25, 0], ["Zn", "8f", 0.25, 0.25, 0.25]]}}, "notes_on_the_results": {"notes": ["The relaxed crystal is itself among the listed phases, one from Alexandria.", "No lower state came from starting with parallel or opposed spins."]}, "run_times": {"relaxation_and_ground_state": ["The learned potential PET-MAD, first guess at the structure, which DFT may not use (11 atoms): 15 s on 4 vCPUs (AMD EPYC).", "r²SCAN single point, 7 runs (11 atoms): from 15 s (192 k-points, light settings) to 39 s (192 k-points, spin-polarised, light settings) on 4 vCPUs (AMD EPYC), summing to 2.9 min.", "r²SCAN single point, 4 runs (22 atoms, 96 k-points, spin-polarised, light settings): 18 to 22 s each on 16 vCPUs (AMD EPYC), summing to 79 s.", "r²SCAN relaxation, 2 runs (11 atoms, 5 steps): 11 s (192 k-points) and 18 s (448 k-points) on 16 vCPUs (AMD EPYC).", "r²SCAN single point with band energies (11 atoms, 240 k-points, bands at 188 k-points): 18 s on 16 vCPUs (AMD EPYC).", "Together these used 46 vCPU-minutes."]}}